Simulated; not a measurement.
{"material": "PtSe₂ on ZrNI", "family": "stacked monolayers of unlike semiconductors", "design": {"first": "ZrNI", "second": "PtSe2"}, "what": "The band offsets of one monolayer on another. The barrier for an electron is the second sheet's conduction edge less the first's, and for a hole the first's valence edge less the second's. Where a sheet's two faces are of different elements, the one named last faces the other sheet. A polar sheet's free structure may be given either way up. No sheet's stability was tested. Structures are Cartesian, in Å.", "method": "Each free sheet is relaxed in r²SCAN+rVV10 within its structure type, after a rough relaxation in PBEsol. Its band edges against the vacuum are HSE06's, with r²SCAN's shift by spin–orbit coupling. A slightly strained common cell, relaxed in r²SCAN+rVV10, adds the dipole that joining makes. It stands for a twisted or incommensurate stack, on which the spacing and binding depend. The sheets' mixing of states and screening of each other are left out, as are excitons, and an alloy is one ordered cell. All is in VASP, without spin polarisation.", "check_against_measurements": {"summary": "No barrier for electrons was scored against a measurement in this family. Five between dichalcogenides of Mo, W or Pt were missed by 0.07 eV on average (Baranowski 2017, Li 2021, Catanzaro 2023, Zhao 2024, Zhang 2025). The one that was found for another sheet, from MoS₂ into BN, is converted from two measurements for holes that disagree (Xing 2020, Huberich 2026), and the calculation is 1.3 eV under their mean. The barrier for holes failed its check, mostly through doubtful measurements that it missed by up to 2.8 eV, as from WSe₂ into SnS₂ (Zribi 2019). It was 0.4 to 0.5 eV too small into BN from three dichalcogenides (Ulstrup 2019, Sushko 2020, Magorrian 2022), and 0.4 too large from MoSe₂ into PbI₂ (Xiao 2020). From WS₂ into GaS it is 0.97 eV, against 0.58 for stoichiometric GaS and 0.92 for a sulphur-poor film (Lu 2021). The least change below is a guess from those misses. No binding energy was checked.", "properties": {"barrier for electrons": {"bar": "unchecked", "least_change_taken_as_resolved": "0.6 eV"}}, "failed": {"barrier for holes": "an error in a change of 1.12 eV, against a bar of 0.35 and 1.07 for predicting no change, mostly through three doubtful measurements among nine"}}, "caution": "Some of these results are doubtful; see the notes after them.", "first": {"name": "ZrNI", "formula": "ZrNI", "structure_type": "like β-ZrNCl", "edges_against_the_facing_vacuum_eV": {"r2SCAN": {"valence": -5.432, "conduction": -4.397}, "HSE06": {"valence": -5.728, "conduction": -4.191}, "HSE06_with_spin_orbit_shift": {"valence": -5.343, "conduction": -4.175}}, "edges_in_this_cell's_zone": ["Γ", "K"], "gap_eV": 1.168, "least_direct_gap_eV": 2.398, "vacuum_rise_from_far_to_facing_side_eV": -0.0, "before_relaxing": {"symbols": ["I", "Zr", "N", "N", "Zr", "I"], "cell": [[3.62, 0.0, 0.0], [-1.81, 3.135012, 0.0], [0.0, 0.0, 21.206068]], "positions": [[1.81, 1.045004, 7.0], [0.0, 0.0, 9.303034], [-0.0, 2.090008, 9.753034], [0.0, 0.0, 11.453034], [-0.0, 2.090008, 11.903034], [1.81, 1.045004, 14.206068]]}, "relaxed": {"symbols": ["I", "Zr", "N", "N", "Zr", "I"], "cell": [[3.727446, 0.0, 0.0], [-1.863723, 3.228063, 0.0], [0.0, 0.0, 20.955264]], "positions": [[1.863723, 1.076021, 7.0], [0.0, -0.0, 9.203664], [0.0, 2.152042, 9.609057], [0.0, -0.0, 11.346207], [0.0, 2.152042, 11.7516], [1.863723, 1.076021, 13.955264]]}}, "second": {"name": "PtSe2", "formula": "PtSe2", "structure_type": "octahedra, like CdI₂", "edges_against_the_facing_vacuum_eV": {"r2SCAN": {"valence": -5.928, "conduction": -4.34}, "HSE06": {"valence": -6.099, "conduction": -4.167}, "HSE06_with_spin_orbit_shift": {"valence": -5.895, "conduction": -4.154}}, "edges_in_this_cell's_zone": ["Γ", "0.49 Å⁻¹ from Γ"], "gap_eV": 1.741, "least_direct_gap_eV": 2.075, "vacuum_rise_from_far_to_facing_side_eV": 0.0, "before_relaxing": {"symbols": ["Se", "Pt", "Se"], "cell": [[3.6608, 0.0, 0.0], [-1.8304, 3.170346, 0.0], [0.0, 0.0, 16.888908]], "positions": [[-0.0, 2.113564, 7.0], [0.0, 0.0, 8.444454], [1.8304, 1.056782, 9.888908]]}, "relaxed": {"symbols": ["Se", "Pt", "Se"], "cell": [[3.688999, 0.0, 0.0], [-1.844499, 3.194767, 0.0], [0.0, 0.0, 16.65252]], "positions": [[-0.0, 2.129845, 7.0], [-0.0, 0.0, 8.32626], [1.844499, 1.064922, 9.65252]]}}, "alignment": "type I, with both carriers lowest in ZrNI", "barriers_from_first_into_second_eV": {"electron": 0.168, "hole": 0.404}, "stack": {"principal_strains": [[-0.0051, -0.0051], [0.0052, 0.0052]], "spacing_A": 3.638, "rigid_binding_meV_per_A2": 14.51, "rise_of_second_sheet_by_the_dipole_eV": 0.148, "before_relaxing": {"symbols": ["I", "Zr", "N", "N", "Zr", "I", "I", "Zr", "N", "N", "Zr", "I", "I", "Zr", "N", "N", "Zr", "I", "I", "Zr", "N", "N", "Zr", "I", "I", "Zr", "N", "N", "Zr", "I", "I", "Zr", "N", "N", "Zr", "I", "I", "Zr", "N", "N", "Zr", "I", "Se", "Pt", "Se", "Se", "Pt", "Se", "Se", "Pt", "Se", "Se", "Pt", "Se", "Se", "Pt", "Se", "Se", "Pt", "Se", "Se", "Pt", "Se"], "cell": [[9.811167, 0.0, 0.0], [4.905584, 8.496719, 0.0], [0.0, 0.0, 27.081784]], "positions": [[7.708774, 5.259874, 7.0], [8.409572, 7.282902, 9.203664], [9.811167, 5.664479, 9.609057], [8.409572, 7.282902, 11.346207], [9.811167, 5.664479, 11.7516], [7.708774, 5.259874, 13.955264], [11.212762, 4.046057, 7.0], [11.91356, 6.069085, 9.203664], [3.503988, 4.450662, 9.609057], [11.91356, 6.069085, 11.346207], [3.503988, 4.450662, 11.7516], [11.212762, 4.046057, 13.955264], [4.905584, 2.83224, 7.0], [5.606381, 4.855268, 9.203664], [7.007976, 3.236845, 9.609057], [5.606381, 4.855268, 11.346207], [7.007976, 3.236845, 11.7516], [4.905584, 2.83224, 13.955264], [8.409572, 1.618423, 7.0], [9.110369, 3.641451, 9.203664], [10.511965, 2.023028, 9.609057], [9.110369, 3.641451, 11.346207], [10.511965, 2.023028, 11.7516], [8.409572, 1.618423, 13.955264], [2.102393, 0.404606, 7.0], [2.803191, 2.427634, 9.203664], [4.204786, 0.809211, 9.609057], [2.803191, 2.427634, 11.346207], [4.204786, 0.809211, 11.7516], [2.102393, 0.404606, 13.955264], [10.511965, 7.687508, 7.0], [6.307179, 1.213817, 9.203664], [12.614358, 8.092113, 9.609057], [6.307179, 1.213817, 11.346207], [12.614358, 8.092113, 11.7516], [10.511965, 7.687508, 13.955264], [4.204786, 6.473691, 7.0], [0.0, 0.0, 9.203664], [6.307179, 6.878296, 9.609057], [0.0, 0.0, 11.346207], [6.307179, 6.878296, 11.7516], [4.204786, 6.473691, 13.955264], [10.121167, 5.834479, 20.081784], [11.522762, 7.452902, 18.755524], [9.42037, 7.857508, 17.429264], [9.420369, 2.193028, 20.081784], [10.821965, 3.811451, 18.755524], [8.719572, 4.216057, 17.429264], [6.617179, 4.620662, 20.081784], [8.018774, 6.239085, 18.755524], [5.916382, 6.643691, 17.429264], [5.916381, 0.979211, 20.081784], [7.317976, 2.597634, 18.755524], [5.215584, 3.00224, 17.429264], [3.113191, 3.406845, 20.081784], [4.514786, 5.025268, 18.755524], [12.223561, 5.429874, 17.429264], [7.317977, 8.262113, 20.081784], [3.813988, 1.383817, 18.755524], [1.711596, 1.788423, 17.429264], [13.625155, 7.048296, 20.081784], [0.31, 0.17, 18.755524], [8.018775, 0.574605, 17.429264]]}, "relaxed": {"symbols": ["I", "Zr", "N", "N", "Zr", "I", "I", "Zr", "N", "N", "Zr", "I", "I", "Zr", "N", "N", "Zr", "I", "I", "Zr", "N", "N", "Zr", "I", "I", "Zr", "N", "N", "Zr", "I", "I", "Zr", "N", "N", "Zr", "I", "I", "Zr", "N", "N", "Zr", "I", "Se", "Pt", "Se", "Se", "Pt", "Se", "Se", "Pt", "Se", "Se", "Pt", "Se", "Se", "Pt", "Se", "Se", "Pt", "Se", "Se", "Pt", "Se"], "cell": [[9.811167, 0.0, 0.0], [4.905584, 8.496719, 0.0], [0.0, 0.0, 27.242222]], "positions": [[7.708808, 5.259911, 7.000001], [8.409704, 7.283401, 9.206038], [9.811198, 5.664631, 9.614746], [8.410023, 7.282702, 11.356214], [9.811363, 5.664517, 11.762656], [7.705963, 5.26337, 13.974369], [11.212659, 4.04608, 7.000013], [11.913968, 6.06854, 9.205984], [3.504005, 4.450137, 9.615045], [11.91367, 6.068243, 11.355873], [3.503299, 4.449057, 11.763997], [11.210824, 4.043717, 13.977179], [4.905576, 2.832238, 7.000412], [5.606892, 4.855528, 9.206005], [7.007667, 3.237068, 9.614964], [5.605935, 4.856253, 11.356361], [7.007138, 3.238061, 11.763413], [4.902352, 2.830267, 13.958492], [8.409539, 1.618307, 7.000141], [9.10982, 3.64149, 9.205883], [10.511313, 2.023163, 9.615231], [9.110565, 3.642356, 11.355762], [10.510906, 2.023346, 11.764937], [8.411141, 1.623753, 13.969724], [2.102281, 0.404647, 7.000149], [2.802745, 2.42812, 9.20586], [4.205113, 0.809437, 9.615025], [2.801632, 2.427, 11.356009], [4.206167, 0.809476, 11.763486], [2.103516, 0.400435, 13.974542], [10.511915, 7.687446, 7.0], [6.306931, 1.213283, 9.20583], [12.614276, 8.091659, 9.615155], [6.308229, 1.213654, 11.356], [12.614503, 8.091259, 11.764695], [10.518472, 7.686861, 13.969577], [4.204806, 6.473745, 7.000154], [5.7e-05, -4.2e-05, 9.208176], [6.307539, 6.878581, 9.6152], [-7.9e-05, -8e-05, 11.357863], [6.307728, 6.878864, 11.765464], [4.203266, 6.473812, 13.976725], [10.119447, 5.833566, 20.242222], [11.522046, 7.451606, 18.925622], [9.416583, 7.857996, 17.611328], [9.42297, 2.193033, 20.241461], [10.822405, 3.811438, 18.924948], [8.723456, 4.21327, 17.60731], [6.61715, 4.620422, 20.240898], [8.018362, 6.238627, 18.923938], [5.919328, 6.644255, 17.605013], [5.916511, 0.979232, 20.241217], [7.319555, 2.596661, 18.92623], [5.218108, 3.0039, 17.620726], [3.113613, 3.408131, 20.241505], [4.514266, 5.026843, 18.924616], [12.222911, 5.430804, 17.605873], [7.317873, 8.261058, 20.239927], [3.812735, 1.384454, 18.925844], [1.710551, 1.793571, 17.60743], [13.624746, 7.049405, 20.2404], [0.310423, 0.17002, 18.922828], [8.01606, 0.568985, 17.611109]]}}, "notes_on_the_results": {"warnings": ["One barrier is too near zero for this method to settle the type of alignment."]}, "run_times": ["r²SCAN+rVV10 relaxation of a free sheet in VASP, on 9×9 k-points, 2 runs (3 to 6 atoms): 258 to 434 s each on 16 vCPUs (AMD EPYC, Intel Xeon).", "r²SCAN and HSE06 bands of a free sheet in VASP, on 12×12 k-points, 2 runs (3 to 6 atoms): 101 to 520 s each on 16 vCPUs (AMD EPYC).", "r²SCAN bands of a free sheet with spin–orbit coupling in VASP, on 24×24 k-points, 2 runs (3 to 6 atoms): 111 to 272 s each on 16 vCPUs (AMD EPYC, Intel Xeon).", "r²SCAN+rVV10 search for the stack's spacing in VASP, on 3×3 k-points (63 atoms): 3,242 s on 16 vCPUs (AMD EPYC).", "r²SCAN+rVV10 relaxation of the stack in VASP, on 3×3 k-points (63 atoms): 1,878 s on 16 vCPUs (AMD EPYC).", "r²SCAN+rVV10 energy and dipole of the stack in VASP, on 3×3 k-points (63 atoms): 787 s on 16 vCPUs (AMD EPYC).", "r²SCAN+rVV10 energy and dipole of the stack's lower sheet in VASP, on 3×3 k-points (42 atoms): 1,053 s on 16 vCPUs (Intel Xeon).", "r²SCAN+rVV10 energy and dipole of the stack's upper sheet in VASP, on 3×3 k-points (21 atoms): 303 s on 16 vCPUs (AMD EPYC)."]}